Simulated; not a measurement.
{"formula": "KSi2P3", "space_group": "C2/c", "property": "an insulator's quasiparticle gap, as photoemission measures it", "method": {"name": "G₀W₀, starting from the crystal as relaxed in r²SCAN", "program": "dft", "settings": {"start": "r²SCAN"}, "as_run": ["G₀W₀ from r²SCAN, by the DFT code, on the structure that r²SCAN relaxed in the DFT code, with the screening's full dependence on frequency and without spin–orbit coupling or phonons."], "by_quantity": ["band gap, least direct gap: G₀W₀ from r²SCAN"], "in_general": "One step of many-body perturbation theory corrects a starting functional's band edges for screened exchange and correlation. Excitons, phonons and spin–orbit coupling, which usually lower absorption edges, are left out. Started from r²SCAN it averaged 0.1 eV above 24 simple solids' measured gaps, and started from HSE06 0.3, scattering by 0.2. From r²SCAN, shallow filled d levels left gaps too narrow, by 1.4 eV in CuCl and 0.5 in ZnO, probably partly because our basis is incomplete. The DFT code calculates the quasiparticle levels. Our own scripts extrapolate them in plane waves and k-points, interpolate the corrections onto the crystal's denser bands, and for heavy atoms may estimate spin–orbit coupling from its effect in r²SCAN.", "caveats": ["Those differ slightly, which adds to the error of any difference between the runs, and can by itself fail a check."]}, "notes": ["G₀W₀ from r²SCAN, by the DFT code, on the structure that r²SCAN relaxed in the DFT code, with the screening's full dependence on frequency and without spin–orbit coupling or phonons."], "structure": {"cell": {"a": 10.17, "b": 10.169, "c": 21.15, "beta": 96.91}, "sites": [["K", "8f", 0.0791, 0.1877, 0.0678], ["K", "8f", 0.1703, 0.4371, 0.432], ["Si", "4e", 0, 0.0605, 0.25], ["Si", "4e", 0, 0.5643, 0.25], ["Si", "8f", 0.0311, 0.1876, 0.874], ["Si", "8f", 0.2191, 0.4376, 0.6265], ["Si", "8f", 0.2481, 0.1876, 0.75], ["P", "8f", 0.0786, 0.3129, 0.5637], ["P", "8f", 0.1019, 0.4306, 0.185], ["P", "8f", 0.1155, 0.0554, 0.6838], ["P", "8f", 0.1345, 0.1942, 0.3151], ["P", "8f", 0.1487, 0.3197, 0.8162], ["P", "8f", 0.1719, 0.0624, 0.9364]], "relaxed_in": "r²SCAN", "starting_structure": "a measured one from the Crystallography Open Database"}, "values": {"band_gap_by_G₀W₀_from_r²SCAN_in_eV": 1.98, "least_direct_gap_by_G₀W₀_from_r²SCAN_in_eV": 2.08, "excess_of_the_least_direct_gap_over_the_band_gap_by_G₀W₀_from_r²SCAN_in_eV": 0.1}, "notes_on_the_results": {"notes": ["Band gap by G₀W₀: 1.98 eV, indirect, from a point near k = (0.27, 0.27, 0) to Γ. At their nearest, the two edges' k-points lie 0.23 Å⁻¹ apart. The least direct gap is 2.08 eV, at Γ. Here k is in the reciprocal axes of the conventional cell.", "In r²SCAN, G₀W₀'s two edge states lie 1.23 eV apart. With bare exact exchange in place of r²SCAN's exchange and correlation they would lie 7.0 eV apart, so screening takes back 5.0 eV. The quasiparticles' weights Z are 0.76 at the top and 0.79 at the bottom.", "Convergence: 16 k-points, with the screening and the empty bands cut off at 100 eV, give an unconverged 1.87 eV. Extrapolating the mesh, from 4 and 16 points, changes that by 0.00 eV. Extrapolating the basis, by runs with harder PAW files and cutoffs of up to 220 eV on a coarser mesh, and by a remainder that is fitted to higher cutoffs in small cells, changes it by +0.10 eV. The numerical error is about ±0.06 eV, mostly from the basis."], "on_the_method": {"caveats": ["The numerical error is about ±0.06 eV, mostly from the basis."], "uncertainty_of_the_calculation": {"band gap": "0.06 eV"}}}, "run_times": {"this_calculation": ["G₀W₀@r²SCAN quasiparticle energies with their ground state (48 atoms, 2 k-points, 2,593 bands, 100 eV screening cutoff): 78 s on 16 vCPUs (Intel Xeon).", "G₀W₀@r²SCAN quasiparticle energies with their ground state, 2 runs (48 atoms, 2,593 bands, 100 eV screening cutoff): 2.5 min (4 k-points) and 5.5 min (16 k-points) on 60 vCPUs (AMD EPYC).", "G₀W₀@r²SCAN quasiparticle energies with their ground state (48 atoms, 2 k-points, 2,781 bands, 105 eV screening cutoff): 23 min on 16 vCPUs (Intel Xeon).", "G₀W₀@r²SCAN quasiparticle energies with their ground state, 2 runs (48 atoms, 2 k-points): 26 min (5,353 bands, 165 eV screening cutoff) and 1.9 h (8,173 bands, 220 eV screening cutoff) on 60 vCPUs (AMD EPYC).", "G₀W₀@r²SCAN quasiparticle energies with their ground state, out of memory (48 atoms, 2 k-points, 260 eV screening cutoff): 4 s on 60 vCPUs (AMD EPYC).", "r²SCAN single point with band energies (48 atoms, 15 k-points, bands at 3 k-points): 9 s on 16 vCPUs (AMD EPYC).", "Together these used 157 vCPU-hours."]}}